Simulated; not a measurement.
{"formula": "Sc3NiPd", "space_group": "P2_1/m", "property": "plasma frequency and Fermi velocity", "method": {"name": "r²SCAN", "program": "The DFT code and BoltzTraP2 26.3.1", "known_error": "In our tests on 28 metals, its plasma frequencies missed the measured ones by 13% in the median and were mostly too high, most of all in the magnets Fe and FeSn, at 1.7 and 2.6 times the measured."}, "notes": ["BoltzTraP2 interpolated the bands from 2260 irreducible k-points. The sums over the Fermi surface are at 300 K, without spin–orbit coupling. The plasma frequency is Drude's, unscreened. All electrons are taken to have one mean free path λ, which isn't calculated. Correlations that make electrons heavier are left out."], "values": {"plasma_frequency_eV": 2.39, "rms_fermi_velocity_1e5_m_per_s": 2.13, "resistivity_times_mean_free_path_1e-16_ohm_m2": 20.0, "lowest_plasma_frequency_eV": 1.92, "highest_plasma_frequency_eV": 2.7, "resistivity_times_mean_free_path_along_best_axis_1e-16_ohm_m2": 16.5, "resistivity_times_mean_free_path_along_worst_axis_1e-16_ohm_m2": 29.7}, "structure": {"cell": {"a": 6.593, "b": 4.264, "c": 7.098, "beta": 107.67}, "sites": [["Sc", "2e", 0.0601, 0.25, 0.2254], ["Sc", "2e", 0.3209, 0.25, 0.9172], ["Sc", "2e", 0.657, 0.25, 0.4224], ["Ni", "2e", 0.0623, 0.25, 0.5848], ["Pd", "2e", 0.6976, 0.25, 0.8353]], "relaxed_in": "r²SCAN", "starting_structure": "a calculated one from the Alexandria database"}, "ground_state": {"method": "r²SCAN", "program": "dft", "energy_above_hull_meV_per_atom": 38, "magnetic_order": "none"}, "notes_on_the_results": {"notes": ["The plasma frequency is 2.70 eV along b, 2.49 at 4° from [10−1] and 1.92 along [101], with a root mean square of 2.39. On their own k-mesh, these sums have 0.92 states per eV and atom at the Fermi level.", "The resistivity times λ is 16.5 × 10⁻¹⁶ Ω m² along b, 17.8 at 3° from [10−1] and 29.7 along [101], with a harmonic mean of 20.0."]}, "run_times": {"this_property": ["r²SCAN single point with band energies, 8 runs (10 atoms, 240 k-points): from 11 s (bands at 110 k-points) to 36 s (bands at 1,130 k-points) on 16 vCPUs, summing to 3.2 min.", "BoltzTraP2, band interpolation and Boltzmann transport, 4 runs (10 atoms, 6 bands): from 5 s (110 irreducible k-points) to 38 s (2,260 irreducible k-points) on 4 vCPUs (AMD EPYC), summing to 57 s.", "Together these used 55 vCPU-minutes."]}}